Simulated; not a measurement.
{"formula": "ScTi2Se4", "space_group": "C2/m", "property": "magnetic moments under pressure", "method": {"name": "r²SCAN, from cells of slightly less and more volume with the shape and atoms relaxed, at 0 K", "program": "dft", "known_error": "In our tests of r²SCAN on three strongly magnetic metals, the net moment's fall with pressure was within 12% of the measured one in two of them, but three times too small in YFe₂, and in 29 crystals whose d ln m/d ln V was 1 or more, another meta-GGA found no magnetic order in half, and typically differed by a factor of two in the rest."}, "notes": ["The remaining notes are on the crystal's structure and ground state.", "Without a U, r²SCAN can turn an insulating sulfide or selenide with moments into a metal, as r²SCAN did GaV₄S₈ in our tests, though most such metals had no gap in HSE06 either.", "r²SCAN can give a metal moments that are too large, or that the real one lacks, and can choose the wrong order."], "structure": {"cell": {"a": 13.939, "b": 3.698, "c": 6.466, "beta": 115.81}, "sites": [["Sc", "2a", 0, 0, 0], ["Ti", "4i", 0.2561, 0, 0.2948], ["Se", "4i", 0.1184, 0, 0.4578], ["Se", "4i", 0.3617, 0, 0.0204]], "relaxed_in": "r²SCAN", "starting_structure": "a calculated one from the Alexandria database"}, "values": {"log_moment_slope_with_log_volume": 1.15, "hydrostatic_bulk_modulus_GPa": 65.9}, "ground_state": {"method": "r²SCAN", "program": "dft", "energy_above_hull_meV_per_atom": 18, "magnetic_order": "antiferromagnetic"}, "notes_on_the_results": {"notes": ["With 2% less and more volume (steps of 0.02 in ln V), and the shape and atoms relaxed, in the same magnetic order, the pressure changes by +1.36 and −1.28 GPa, which is a bulk modulus of 65.9 GPa. Each 1% of volume changes a by 0.33%, b by 0.34% and c by 0.38%, and the angles too.", "The integral of the spin density's size, which is 0.42 μB per atom, changes by −2.79% when squeezed and by +1.80% when stretched, so d ln m/d ln V is 1.15."]}, "run_times": {"this_property": ["r²SCAN relaxation in a fixed cell, 7 runs (14 atoms, 400 k-points, spin-polarised): from 64 s to 3.0 min (both of those: 4 steps) on 16 vCPUs, summing to 16 min."]}}